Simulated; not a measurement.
{"material": "amorphous SiO₂/largely crystalline HfO₂ with an oxide layer of 50% Ga and 50% Tc", "family": "dipole layers between amorphous silica and largely crystalline hafnia", "design": {"dopant": "Ga", "codopant": "Tc", "share": 50}, "added_cations_1e14_per_cm2": {"Ga": 3.63, "Tc": 3.63}, "method": "Learned potentials made this structure. NEP89 quenched the two films, and PET-MAD relaxed them, and then, with every mass set to 25 u, melted the middle of the stack at 5000 K, held it at 3200 K for 4.5 ps, cooled it to 1400 K in 9 ps and then to 100 K, and relaxed it. r²SCAN at 500 eV (PAW, Γ point, dipole correction) then relaxed it for up to 12 steps, towards 0.12 eV/Å. Atoms tagged 0 stayed where the potentials put them, and those tagged 2 moved as one body. The undoped stacks' and crystalline oxides' values were calculated beforehand in the DFT code, with the same PAW files. A threshold shift is the vacuum step of a blank, which is the same stack with a layer of HfO₂, less this stack's. In trials with Tc alone, no chain of bonds joined the silica to the hafnia in 8 of 11 cells. The shift of such a cell is that of two separate faces with the oxide between them, and not of a bonded gate stack.", "check_against_measurements": "This method missed its check: for six elements, differences between mean shifts were 0.32 V off, where 0.25 was allowed and predicting no change gives 0.44. That supports a large change's direction, and not its size. The other quantities are unchecked. No measured shift was compared for Ga. No measured shift was compared for Tc.", "limits": "There is no silicon channel, gate metal or fixed charge, and the layer was put at the interface by hand. The potentials have no explicit long-range electrostatics. PET-MAD's energies favour large dipoles more than r²SCAN's do, so it probably exaggerates differences between layers. The slab's free faces can set its gap. The melt's height is fixed by an assumed volume for each oxide, which the added thickness mostly repeats.", "note": "This is one small glass. Its step scatters from glass to glass by 0.6 to 1.2 V, depending on the layer, so only the mean of many is a prediction. A state's shares are as the DFT code divides it among the atoms, and another division would give other shares.", "zero_of_the_shifts": "The blank only adds HfO₂ to HfO₂, which should shift nothing, yet its vacuum step lies 0.26 ± 0.05 V from that of the stack with no layer, for an unknown cause. So the zero of these shifts is unsure by about that much, and those from the blank were mostly more negative than the measured ones. This layer's mean shift is negative from the blank and positive from the stack with no layer, so the calculation doesn't show which way it moves a threshold.", "threshold_shift_of_all_cells_V": {"mean": -0.066, "standard_error": 0.079, "cells": 108, "mean_from_the_stack_with_no_layer": 0.228}, "r2SCAN": {"vacuum_step_hafnia_less_silica_eV": -1.718, "slab_gap_eV": 1.549, "highest_filled_state_shares": {"O": 0.95, "Si": 0.0, "Hf": 0.05, "Tc": 0.0, "Ga": 0.0}, "lowest_empty_state_shares": {"O": 0.48, "Si": 0.0, "Hf": 0.03, "Tc": 0.47, "Ga": 0.02}, "threshold_shift_V": 0.092, "largest_force_left_eV_per_angstrom": 0.497, "dopants": {"Ga": {"effective_coordination_number": 4.64, "oxygen_bond_angstrom": 1.9, "share_of_its_oxygens_on_Si": 0.12, "share_of_its_oxygens_on_Hf": 0.65}, "Tc": {"effective_coordination_number": 4.04, "oxygen_bond_angstrom": 1.735, "share_of_its_oxygens_on_Si": 0.06, "share_of_its_oxygens_on_Hf": 0.53}}, "Si_O_Si_bridges": 46, "oxygens_on_one_Si": 4, "O_O_bonds": 0}, "structure_from_the_learned_potentials": {"cell_angstrom": [10.5, 10.5, 31.0], "elements": "O Si O O O O O O O O O O O Si Si Si O O Si Si O O O O Si Si O Si Si O Si O Si O O O O Si O Si Si O O O Si O O O O O Si O O O O O O O Si O Si O Si O O Si Si Si Si O O O O Hf O O O Hf O O O Hf O O Hf O O Hf Hf O O Hf O O O O Hf O O O O Hf Hf O Hf O Hf Hf O Hf O O O Hf O O Hf O O Hf O O O Hf Hf O Hf O O O O Hf Hf O O Hf O O O O O Hf O O O O Tc Tc O O O O O Ga Ga O O O O Ga O O O O Tc Ga O Tc O O O O", "tags": "1001100011101111001100100000111001101100011111010110100111100001110011001211212221112211222111111221212222212112122211212211211122122112211122211111111111111111111111111111", "positions_angstrom": [[7.697, 9.215, 12.113], [8.002, 7.991, 6.309], [7.133, 3.147, 7.68], [7.998, 6.491, 9.729], [1.154, 6.54, 10.79], [8.863, 3.274, 5.773], [6.727, 7.056, 5.923], [1.797, 2.548, 8.759], [9.974, 7.646, 12.52], [4.389, 5.518, 13.179], [3.196, 6.058, 15.429], [3.029, 1.208, 6.845], [10.131, 10.202, 12.393], [6.271, 9.996, 12.193], [9.496, 3.654, 11.847], [3.155, 6.369, 13.856], [7.755, 9.486, 5.648], [6.931, 1.698, 5.424], [4.723, 4.906, 11.709], [4.212, 9.096, 14.334], [6.109, 5.636, 8.056], [7.339, 0.576, 7.784], [10.199, 3.594, 10.368], [2.779, 5.827, 8.661], [5.842, 5.8, 6.468], [6.678, 1.872, 8.551], [9.803, 2.257, 8.228], [6.895, 0.259, 6.225], [4.598, 8.844, 9.716], [0.462, 3.11, 18.041], [0.441, 6.355, 12.252], [10.271, 7.116, 8.44], [10.006, 3.238, 6.91], [1.858, 1.269, 12.792], [5.261, 3.37, 11.796], [5.298, 10.439, 6.227], [5.83, 5.679, 10.806], [6.644, 2.523, 11.603], [10.113, 4.796, 7.356], [2.876, 5.554, 7.061], [8.895, 7.682, 9.099], [6.999, 2.069, 10.084], [7.874, 3.52, 11.969], [5.264, 9.76, 10.905], [9.28, 8.953, 11.822], [10.018, 2.352, 12.661], [8.03, 8.326, 7.894], [3.318, 5.152, 10.958], [1.516, 6.285, 6.476], [5.178, 0.242, 17.514], [0.411, 1.096, 12.119], [4.183, 9.732, 8.393], [6.518, 1.105, 12.389], [0.881, 2.665, 6.26], [4.234, 6.1, 6.338], [9.341, 8.761, 10.208], [1.647, 6.099, 13.307], [3.37, 7.876, 10.229], [2.642, 6.398, 10.157], [3.01, 3.944, 6.868], [10.464, 6.344, 7.017], [6.355, 4.455, 5.653], [4.367, 0.51, 7.431], [9.947, 5.086, 12.412], [0.491, 1.138, 10.484], [6.399, 6.372, 9.471], [2.219, 2.569, 7.179], [7.271, 3.165, 6.068], [0.339, 2.388, 9.482], [5.769, 7.839, 9.278], [9.401, 7.14, 6.01], [5.075, 1.674, 8.333], [7.6, 3.212, 17.834], [9.176, 9.962, 25.149], [8.727, 7.128, 19.943], [2.41, 6.996, 19.825], [5.676, 8.498, 23.755], [0.377, 3.101, 20.159], [2.176, 0.721, 23.569], [2.176, 3.247, 23.757], [7.426, 0.756, 25.524], [7.103, 8.491, 20.552], [2.682, 9.422, 20.593], [0.667, 0.177, 15.044], [7.425, 7.38, 24.045], [3.924, 6.006, 25.516], [9.409, 4.57, 19.525], [5.747, 0.726, 21.437], [2.176, 9.964, 25.15], [3.927, 8.814, 25.576], [9.174, 0.716, 23.566], [5.751, 5.68, 21.499], [1.472, 0.21, 17.566], [3.821, 2.656, 18.475], [4.448, 8.378, 15.83], [5.718, 4.278, 19.694], [2.822, 6.912, 17.13], [3.926, 0.756, 25.52], [2.176, 8.497, 23.758], [1.232, 5.827, 17.474], [5.676, 5.973, 23.563], [2.183, 5.792, 21.429], [3.926, 2.131, 24.049], [9.176, 3.242, 23.76], [5.676, 4.715, 25.145], [7.423, 3.566, 25.575], [3.924, 7.382, 24.047], [2.097, 0.659, 21.385], [7.425, 8.814, 25.572], [9.216, 5.813, 21.356], [3.894, 7.068, 21.968], [0.427, 3.563, 25.575], [7.397, 7.076, 22.012], [5.677, 9.965, 25.149], [9.177, 8.493, 23.757], [0.423, 6.004, 25.525], [9.02, 8.17, 18.269], [0.343, 9.904, 21.346], [9.179, 5.966, 23.564], [9.111, 0.413, 21.373], [2.17, 5.97, 23.566], [3.926, 3.565, 25.575], [7.535, 4.602, 21.411], [10.043, 4.93, 17.552], [0.425, 7.376, 24.05], [9.428, 9.51, 16.631], [7.507, 3.034, 20.032], [3.972, 4.592, 21.231], [0.426, 8.813, 25.576], [7.425, 6.007, 25.516], [7.4, 9.915, 21.945], [2.175, 4.714, 25.148], [7.425, 2.129, 24.05], [0.494, 7.166, 21.743], [6.153, 1.666, 19.765], [0.426, 2.128, 24.049], [5.676, 3.248, 23.754], [2.204, 4.319, 19.76], [7.456, 1.973, 21.908], [1.811, 1.668, 19.671], [5.678, 0.722, 23.568], [9.176, 4.713, 25.149], [0.424, 0.754, 25.52], [3.973, 5.36, 18.056], [9.202, 1.924, 19.97], [4.134, 8.203, 18.175], [7.937, 2.929, 16.134], [3.966, 4.153, 19.28], [5.301, 9.492, 20.552], [1.534, 8.279, 16.079], [3.91, 1.554, 21.864], [2.342, 2.361, 15.934], [0.444, 1.905, 21.905], [1.939, 2.099, 17.674], [4.01, 8.126, 20.16], [6.826, 8.522, 18.343], [6.631, 3.336, 15.165], [3.493, 10.45, 14.702], [3.382, 7.957, 13.548], [1.064, 8.448, 20.352], [0.438, 8.477, 18.598], [8.944, 6.527, 17.219], [5.557, 9.391, 13.501], [8.345, 1.33, 15.853], [0.636, 9.708, 16.446], [2.331, 1.285, 14.522], [8.584, 9.702, 19.752], [5.606, 9.169, 17.171], [9.321, 3.982, 15.8], [6.732, 9.296, 15.925], [5.633, 6.992, 20.083], [0.43, 4.631, 21.568]]}, "structure_after_r2SCAN": {"cell_angstrom": [10.5, 10.5, 31.0], "elements": "O Si O O O O O O O O O O O Si Si Si O O Si Si O O O O Si Si O Si Si O Si O Si O O O O Si O Si Si O O O Si O O O O O Si O O O O O O O Si O Si O Si O O Si Si Si Si O O O O Hf O O O Hf O O O Hf O O Hf O O Hf Hf O O Hf O O O O Hf O O O O Hf Hf O Hf O Hf Hf O Hf O O O Hf O O Hf O O Hf O O O Hf Hf O Hf O O O O Hf Hf O O Hf O O O O O Hf O O O O Tc Tc O O O O O Ga Ga O O O O Ga O O O O Tc Ga O Tc O O O O", "tags": "1001100011101111001100100000111001101100011111010110100111100001110011001211212221112211222111111221212222212112122211212211211122122112211122211111111111111111111111111111", "positions_angstrom": [[7.699, 9.161, 12.086], [8.002, 7.991, 6.309], [7.133, 3.147, 7.68], [7.995, 6.501, 9.742], [1.178, 6.509, 10.817], [8.863, 3.274, 5.773], [6.727, 7.056, 5.923], [1.797, 2.548, 8.759], [9.984, 7.613, 12.515], [4.365, 5.365, 13.247], [3.139, 6.015, 15.526], [3.029, 1.208, 6.845], [10.105, 10.181, 12.368], [6.299, 9.983, 12.139], [9.574, 3.604, 11.87], [3.156, 6.254, 13.937], [7.755, 9.486, 5.648], [6.931, 1.698, 5.424], [4.743, 4.888, 11.731], [4.313, 8.93, 14.302], [6.109, 5.636, 8.056], [7.339, 0.576, 7.784], [10.234, 3.562, 10.38], [2.779, 5.827, 8.661], [5.842, 5.8, 6.468], [6.678, 1.872, 8.551], [9.803, 2.257, 8.228], [6.895, 0.259, 6.225], [4.598, 8.84, 9.702], [0.464, 2.624, 17.887], [0.465, 6.322, 12.272], [10.271, 7.116, 8.44], [10.006, 3.238, 6.91], [1.947, 1.03, 12.703], [5.323, 3.362, 11.772], [5.298, 10.439, 6.227], [5.843, 5.696, 10.84], [6.694, 2.502, 11.594], [10.113, 4.796, 7.356], [2.876, 5.554, 7.061], [8.895, 7.682, 9.099], [7.04, 2.071, 10.074], [7.96, 3.42, 12.026], [5.279, 9.77, 10.87], [9.284, 8.912, 11.808], [10.194, 2.329, 12.667], [8.03, 8.326, 7.894], [3.351, 5.159, 10.967], [1.516, 6.285, 6.476], [5.0, -0.23, 17.744], [0.464, 1.016, 12.068], [4.183, 9.732, 8.393], [6.557, 1.08, 12.363], [0.881, 2.665, 6.26], [4.234, 6.1, 6.338], [9.361, 8.757, 10.2], [1.646, 6.052, 13.353], [3.374, 7.877, 10.23], [2.66, 6.393, 10.16], [3.01, 3.944, 6.868], [10.464, 6.344, 7.017], [6.355, 4.455, 5.653], [4.367, 0.51, 7.431], [9.978, 5.048, 12.433], [0.495, 1.093, 10.442], [6.397, 6.367, 9.476], [2.219, 2.569, 7.179], [7.271, 3.165, 6.068], [0.345, 2.365, 9.466], [5.766, 7.83, 9.276], [9.401, 7.14, 6.01], [5.075, 1.674, 8.333], [7.832, 2.771, 17.589], [9.281, 9.474, 24.966], [8.897, 6.698, 19.77], [2.475, 6.514, 19.637], [5.781, 8.011, 23.572], [0.45, 2.637, 19.992], [2.281, 0.234, 23.386], [2.282, 2.759, 23.574], [7.531, 0.268, 25.341], [7.217, 8.036, 20.342], [2.782, 8.95, 20.46], [0.68, -0.084, 14.882], [7.53, 6.892, 23.862], [4.029, 5.518, 25.333], [9.416, 4.085, 19.402], [5.85, 0.282, 21.249], [2.281, 9.476, 24.967], [4.032, 8.326, 25.393], [9.279, 0.228, 23.382], [5.84, 5.241, 21.309], [1.578, -0.167, 17.391], [3.898, 2.289, 18.183], [4.833, 8.116, 15.65], [5.81, 3.873, 19.417], [2.536, 6.637, 17.32], [4.031, 0.268, 25.337], [2.281, 8.009, 23.575], [1.127, 5.27, 17.475], [5.782, 5.485, 23.38], [2.286, 5.304, 21.258], [4.031, 1.643, 23.866], [9.281, 2.754, 23.577], [5.781, 4.227, 24.962], [7.528, 3.078, 25.392], [4.029, 6.894, 23.864], [2.207, 0.202, 21.209], [7.53, 8.326, 25.389], [9.294, 5.354, 21.186], [3.992, 6.611, 21.768], [0.532, 3.075, 25.392], [7.505, 6.624, 21.812], [5.782, 9.477, 24.966], [9.282, 8.005, 23.574], [0.528, 5.516, 25.342], [9.182, 7.727, 18.081], [0.442, 9.448, 21.136], [9.284, 5.478, 23.381], [9.212, -0.049, 21.189], [2.275, 5.482, 23.383], [4.032, 3.077, 25.392], [7.597, 4.146, 21.249], [9.946, 4.401, 17.403], [0.53, 6.889, 23.867], [9.5, 9.232, 16.59], [7.612, 2.598, 19.863], [4.091, 4.144, 21.034], [0.532, 8.325, 25.393], [7.53, 5.519, 25.333], [7.509, 9.457, 21.733], [2.28, 4.226, 24.965], [7.53, 1.641, 23.867], [0.604, 6.702, 21.575], [6.224, 1.274, 19.59], [0.531, 1.64, 23.866], [5.781, 2.76, 23.571], [2.307, 3.848, 19.599], [7.563, 1.516, 21.72], [1.921, 1.248, 19.503], [5.784, 0.234, 23.385], [9.281, 4.226, 24.966], [0.529, 0.266, 25.337], [3.937, 5.007, 17.897], [9.285, 1.463, 19.801], [4.101, 7.809, 18.031], [7.907, 2.643, 15.816], [4.054, 3.756, 19.05], [5.424, 9.056, 20.364], [1.502, 7.942, 15.86], [4.013, 1.075, 21.685], [2.346, 2.127, 15.812], [0.545, 1.432, 21.721], [2.025, 1.729, 17.548], [4.129, 7.702, 19.966], [6.93, 8.046, 18.106], [6.506, 3.217, 15.089], [3.468, 10.16, 14.857], [3.477, 7.805, 13.521], [1.164, 7.979, 20.204], [0.69, 7.932, 18.344], [8.983, 6.096, 17.065], [5.572, 9.413, 13.446], [8.228, 1.103, 15.252], [0.692, 9.411, 16.247], [2.399, 1.035, 14.425], [8.73, 9.23, 19.543], [5.696, 8.92, 17.078], [9.303, 3.67, 15.496], [6.808, 9.592, 16.004], [5.744, 6.551, 19.89], [0.521, 4.176, 21.385]]}, "run_times": ["melt and quench of 2 cells with the learned potential PET-MAD, 64 runs (172 atoms): 3,094 to 6,171 s each on 4 vCPUs (AMD EPYC, Intel Xeon).", "r²SCAN relaxation, 128 runs (172 atoms): 133 to 1,219 s each on 16 vCPUs (AMD EPYC, Intel Xeon).", "HSE06 single point, 4 runs (172 atoms): 680 to 1,584 s each on 16 vCPUs (AMD EPYC, Intel Xeon)."]}